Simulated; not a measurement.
{"material": "amorphous Si₆₄Zr₂₃B₁₃ oxide", "family": "silicate glasses and oxynitrides", "design": {"base": "Si", "second": "B", "second_percent": 13, "third": "Zr", "third_percent": 23, "fourth": null, "fourth_percent": 0, "nitrogen": 0}, "nominal_atomic_percent": {"B": 4.43, "O": 65.93, "Si": 21.81, "Zr": 7.84}, "method": "One cell of this glass, which learned potentials quenched from the melt and DFT then relaxed. One cell's values scatter about the glass's. Springs kept the hot anions from pairing. So fast a quench leaves more disorder than a real glass has, and the composition may really crystallise or unmix. VASP then calculated the cells in r²SCAN+rVV10 at one k-point, without spin. A cell counts as relaxed if no force is over 0.15 eV/Å. A learned potential proposes how the ions follow a strain or a field, and directions in which it slides are pinned. That can leave one cell's modulus a fifth too high. The moduli are Voigt's averages, an upper bound. Neighbours are counted within 1.32 times the cation's usual distance to its three nearest anions, and their means are over the cations. The mean bond length averages each kind of bond's median. The formation energy is from the elements' crystals and molecules, whose runs had their own cutoff and k-meshes, with no correction. The electrons' responses are plain r²SCAN's. The spectrum is of independent electrons on a finer mesh, with the empty bands raised by HSE06's shift. Tauc's line is fitted where α is 30,000 to 200,000 per cm, and no gap is given where it ends well below the cells' lowest transitions. The index is at 633 nm, from ε∞ in a finite field, with that spectrum's dispersion.", "check_against_measurements": {"summary": "Against measurements on dense films and bulk glasses of oxides and oxynitrides, this method's mean error, and its root-mean-square error in a change, were: density 1% low and 5% (45 cases); Young's modulus 18% low and 21% (29 cases); index 1% high and 3% (34 cases); dielectric constant κ 3% low and 37% (76 cases); Tauc gap 13% low and 23% (31 cases, and 1 with no value). Over amorphous materials of all sorts, they were 1% high and 2% for 50 bond lengths, and 1% high and 13% for 53 coordination numbers. No formation energy or thermal conductivity was compared.", "properties": {"density": {"bar": "met", "least_change_taken_as_resolved": "12%"}, "Young's modulus": {"bar": "missed, with an error in a change of 21% (23% among films), against a bar of 11% and 64% for predicting no change", "least_change_taken_as_resolved": "26%"}, "refractive index": {"bar": "missed, with an error in a change of 4.1% among films, against a bar of 3.5% and 19% for predicting no change", "least_change_taken_as_resolved": "7%"}, "dielectric constant κ": {"bar": "missed, with an error in a change of 37% (45% among films), against a bar of 15% and 90% for predicting no change", "least_change_taken_as_resolved": "57%"}, "Tauc gap": {"bar": "missed, with an error in a change of 23%, against a bar of 9% and 39% for predicting no change", "least_change_taken_as_resolved": "26%"}, "mean bond length": {"bar": "missed, with an error in a change of 2.7% among films, against a bar of 2% and 22% for predicting no change", "least_change_taken_as_resolved": "4%"}, "mean coordination number": {"bar": "missed, with an error in a change of 13% (15% among films), against a bar of 10% and 69% for predicting no change", "least_change_taken_as_resolved": "17%"}}}, "atoms_in_the_cell": {"B": 4, "O": 66, "Si": 22, "Zr": 8}, "density_g_per_cm3": 2.944, "youngs_modulus_gpa": 82.916, "mean_coordination": 4.324, "mean_bond_length_angstrom": 1.743, "formation_energy_ev_per_atom": -3.053, "bulk_modulus_gpa": 53.569, "shear_modulus_gpa": 33.379, "failures": [], "structure_from_the_learned_potential": {"cubic_cell_side_angstrom": 11.157, "positions_angstrom": {"B": [[4.269, 2.821, 6.243], [6.473, 8.584, 9.078], [7.798, 9.421, 7.256], [8.858, 8.985, 9.35]], "O": [[5.614, 2.781, 5.582], [2.049, 0.086, 4.533], [0.944, 6.686, 2.863], [10.547, 2.896, 11.148], [6.399, 4.999, 0.76], [11.005, 2.712, 6.002], [9.875, 5.118, 5.751], [9.425, 8.797, 1.916], [5.419, 6.272, 2.967], [7.207, 4.013, 3.823], [8.83, 9.641, 8.096], [4.231, 9.859, 0.612], [7.961, 1.658, 4.545], [10.954, 10.233, 3.507], [5.278, 5.263, 5.279], [9.907, 7.647, 6.484], [5.094, 7.731, 5.323], [6.579, 4.626, 7.679], [8.669, 0.569, 9.99], [2.943, 0.301, 8.182], [10.269, 0.07, 1.173], [7.785, 6.82, 1.991], [10.035, 8.73, 9.958], [5.338, 0.179, 5.056], [4.068, 6.447, 7.625], [2.635, 2.332, 2.528], [0.242, 0.698, 7.71], [4.741, 3.004, 0.937], [3.261, 2.422, 5.517], [7.656, 8.596, 9.871], [3.21, 8.336, 9.481], [9.434, 7.069, 3.978], [0.665, 9.42, 5.887], [2.769, 4.723, 1.268], [0.957, 4.558, 4.432], [5.535, 7.571, 0.815], [1.993, 8.874, 3.62], [4.702, 0.616, 2.384], [6.33, 1.895, 8.12], [7.122, 2.512, 10.884], [5.681, 7.362, 9.233], [7.631, 6.548, 5.842], [3.098, 6.186, 4.187], [9.824, 3.439, 3.772], [1.068, 6.871, 5.607], [4.608, 0.763, 10.622], [0.831, 7.888, 8.069], [7.556, 8.922, 3.696], [6.865, 8.433, 7.602], [4.249, 3.294, 7.493], [1.398, 1.755, 9.809], [1.482, 10.323, 9.778], [6.661, 11.11, 0.654], [8.904, 1.554, 7.116], [5.304, 3.85, 9.765], [4.842, 9.051, 2.98], [8.25, 2.321, 2.055], [0.727, 9.016, 1.311], [1.411, 4.3, 10.144], [7.444, 10.231, 6.214], [5.736, 9.898, 9.158], [4.542, 3.715, 3.332], [3.035, 7.735, 1.541], [1.238, 6.693, 11.053], [3.567, 5.871, 10.211], [10.685, 3.08, 8.554]], "Si": [[0.342, 7.967, 6.547], [1.635, 8.028, 2.281], [10.723, 3.948, 5.013], [1.101, 9.967, 4.435], [6.31, 6.371, 1.594], [10.443, 1.996, 7.351], [4.641, 6.491, 4.363], [5.954, 3.598, 0.057], [5.089, 0.143, 0.937], [1.487, 6.072, 4.283], [4.054, 6.972, 9.143], [2.226, 5.399, 11.007], [4.44, 8.514, 1.528], [8.348, 2.852, 3.53], [9.183, 6.564, 5.506], [5.674, 3.432, 8.274], [1.434, 0.51, 8.784], [10.59, 9.895, 1.957], [0.423, 3.052, 9.924], [8.542, 7.909, 2.915], [3.586, 3.485, 1.963], [5.722, 3.943, 4.401]], "Zr": [[3.526, 1.185, 3.954], [9.18, 1.594, 0.485], [0.806, 8.35, 9.974], [6.782, 0.644, 9.882], [7.158, 1.147, 6.201], [5.924, 9.495, 4.579], [6.059, 6.452, 7.084], [3.743, 10.318, 9.589]]}}, "structure_relaxed_by_dft": {"cubic_cell_side_angstrom": 11.133, "positions_angstrom": {"B": [[4.217, 2.825, 6.244], [6.479, 8.559, 9.052], [7.796, 9.407, 7.24], [8.852, 9.013, 9.357]], "O": [[5.579, 2.768, 5.588], [2.04, 0.086, 4.544], [0.932, 6.68, 2.844], [10.516, 2.929, 0.007], [6.412, 4.961, 0.781], [10.959, 2.69, 5.985], [9.836, 5.087, 5.729], [9.409, 8.784, 1.896], [5.411, 6.25, 2.967], [7.189, 4.018, 3.857], [8.803, 9.679, 8.101], [4.247, 9.828, 0.568], [7.933, 1.642, 4.53], [10.922, 10.181, 3.529], [5.232, 5.246, 5.28], [9.863, 7.615, 6.492], [5.071, 7.72, 5.31], [6.567, 4.603, 7.639], [8.71, 0.578, 9.978], [2.93, 0.325, 8.137], [10.255, 0.108, 1.212], [7.79, 6.787, 2.004], [10.032, 8.771, 9.963], [5.301, 0.184, 5.052], [4.06, 6.425, 7.603], [2.623, 2.313, 2.516], [0.211, 0.691, 7.705], [4.743, 2.975, 0.935], [3.215, 2.443, 5.498], [7.646, 8.61, 9.872], [3.208, 8.324, 9.451], [9.46, 7.059, 3.969], [0.677, 9.384, 5.908], [2.776, 4.715, 1.271], [0.945, 4.534, 4.402], [5.547, 7.535, 0.801], [2.002, 8.849, 3.625], [4.688, 0.604, 2.36], [6.301, 1.883, 8.113], [7.122, 2.489, 10.83], [5.676, 7.344, 9.212], [7.591, 6.518, 5.767], [3.079, 6.167, 4.16], [9.795, 3.413, 3.74], [1.043, 6.838, 5.595], [4.621, 0.77, 10.563], [0.819, 7.835, 8.075], [7.564, 8.885, 3.718], [6.909, 8.374, 7.58], [4.216, 3.288, 7.499], [1.377, 1.755, 9.797], [1.495, 10.312, 9.751], [6.665, 11.072, 0.63], [8.848, 1.561, 7.12], [5.308, 3.863, 9.75], [4.865, 9.031, 2.95], [8.144, 2.341, 2.042], [0.744, 9.028, 1.31], [1.411, 4.305, 10.114], [7.401, 10.215, 6.21], [5.74, 9.876, 9.075], [4.537, 3.694, 3.323], [3.042, 7.723, 1.533], [1.242, 6.689, 11.053], [3.572, 5.865, 10.203], [10.647, 3.084, 8.539]], "Si": [[0.328, 7.929, 6.549], [1.641, 8.018, 2.274], [10.691, 3.923, 4.988], [1.102, 9.932, 4.451], [6.315, 6.342, 1.6], [10.395, 1.992, 7.342], [4.617, 6.478, 4.353], [5.957, 3.575, 0.06], [5.088, 0.143, 0.91], [1.468, 6.052, 4.263], [4.05, 6.956, 9.123], [2.226, 5.392, 10.992], [4.452, 8.491, 1.502], [8.307, 2.849, 3.522], [9.155, 6.54, 5.485], [5.656, 3.423, 8.261], [1.423, 0.519, 8.759], [10.572, 9.885, 1.966], [0.413, 3.062, 9.906], [8.549, 7.888, 2.913], [3.582, 3.465, 1.955], [5.696, 3.931, 4.411]], "Zr": [[3.517, 1.18, 3.947], [9.158, 1.619, 0.507], [0.819, 8.347, 9.966], [6.821, 0.609, 9.831], [7.113, 1.153, 6.187], [5.914, 9.475, 4.567], [6.053, 6.44, 7.056], [3.758, 10.311, 9.523]]}}, "run_times": ["melt and quench on the learned potential PET-MAD-S 1.6 (with VASP's single points, to correct its pressure), 6 runs (99 to 100 atoms): 6,060 to 8,789 s each on 4 vCPUs (AMD EPYC).", "r²SCAN+rVV10 relaxation in VASP, 6 runs (99 to 100 atoms): 344 to 1,325 s each on 16 vCPUs (AMD EPYC, Intel Xeon).", "r²SCAN response to a field in VASP, 4 runs (99 to 100 atoms): 915 to 2,468 s each on 16 vCPUs (AMD EPYC, Intel Xeon).", "r²SCAN response to a field in VASP (again, by damped steps, as the Born charges had missed their sum rule), 2 runs (99 to 100 atoms): 2,139 to 2,649 s each on 16 vCPUs (AMD EPYC).", "r²SCAN+rVV10 force constants in VASP, 4 runs (99 to 100 atoms): 369 to 708 s each on 16 vCPUs (AMD EPYC, Intel Xeon).", "r²SCAN+rVV10 elastic constants in VASP, 6 runs (99 to 100 atoms): 882 to 1,860 s each on 16 vCPUs (AMD EPYC, Intel Xeon).", "HSE06 levels in VASP, 4 runs (99 to 100 atoms): 175 to 199 s each on 16 vCPUs (AMD EPYC).", "r²SCAN optical spectrum in VASP, 4 runs (99 to 100 atoms): 356 to 986 s each on 16 vCPUs (AMD EPYC, Intel Xeon)."]}